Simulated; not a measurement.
{"formula": "Ba2CoIrGa6", "space_group": "R-3m", "property": "optical response and colour of a metal", "method": {"name": "r²SCAN", "program": "dft", "known_error": "In our tests on 21 metals, its reflectance near 633 nm missed the measured one by 4 percentage points in the median, but by 19 to 28 in copper, TiN and AuAl₂, and in an earlier test by 38 in VN."}, "notes": ["The spectrum is that of independent particles, without local fields or spin–orbit coupling. The free electrons' damping isn't calculated, but taken as 0.1 eV. The transitions between bands are smeared by 0.1 eV, and their lifetimes, which would smooth peaks and dips, are left out.", "A reflectance is a flat surface's at normal incidence, and the colour is that of its mirror reflection in daylight. They and ε are means over polarisations. The film is free-standing and has that mean ε, and the sunlight is AM1.5G. The sphere is far smaller than the wavelength, and a value for a range is a mean over photon energy. The dip is the lowest clear local minimum from 390 to 750 nm, and its place is only rough.", "The lowest plasmon is taken as the first energy at which ε₁ rises through zero with an ε₂ under 2, or under 5 if that zero is sharp. The strongest peak of energy loss can lie far higher. Over 8 eV ε₁ often grazes zero, so the plasmon can be many eV wide, and another zero could have counted. Its energy hasn't been tested against measurement.", "The remaining notes are on the crystal's structure and ground state.", "r²SCAN puts the magnetic metals Cr, Fe and Co too low in energy beside many of their compounds, so one that has been made can seem unstable, most of all where that element is among its competing phases."], "structure": {"cell": {"a": 6.627, "c": 16.863}, "sites": [["Ba", "6c", 0, 0, 0.2782], ["Co", "3a", 0, 0, 0], ["Ir", "3b", 0, 0, 0.5], ["Ga", "18h", 0.1418, 0.8582, 0.1002]], "relaxed_in": "r²SCAN", "starting_structure": "a calculated one from the Alexandria database"}, "values": {"unscreened_plasma_energy_of_free_electrons_eV": 1.79, "least_unscreened_plasma_energy_over_polarisations_eV": 1.54, "polarisation_of_plasmon_and_onset": "across c", "lowest_plasmon_eV": 12.3, "interband_onset_eV": null, "reflectance_percent": {"450 nm": 50, "550 nm": 50, "633 nm": 50, "650 nm": 51}, "permittivity_at_633_nm": {"ε1": 5.8, "ε2": 18}, "dip_in_reflectance": {"wavelength_nm": 600, "reflectance_percent": 48}, "interband_ε2": {"0.5 eV": 32, "0.75 eV": 28, "1 eV": 24, "1.25 eV": 25, "1.5 eV": 23, "2 eV": 17, "3 eV": 18, "5 eV": 6.4}, "colour_CIELAB": {"L*": 76, "a*": 0, "b*": -1, "C*": 1}, "sunlight_absorbed_by_an_opaque_piece_percent": 49, "daylight_through_a_10_nm_film_percent": 23, "width_of_hyperbolic_range_eV": 0.0, "absorption_of_a_small_sphere_in_water_um2_per_um3": {"400 to 700 nm": 12, "700 to 1350 nm": 4.1}, "mean_interband_ε2_from_800_to_2500_nm": 25}, "ground_state": {"method": "r²SCAN", "program": "dft", "energy_above_hull_meV_per_atom": 25, "magnetic_order": "none"}, "notes_on_the_results": {"notes": ["The free electrons' plasma energy is 1.79 eV (1.9 across c and 1.5 along c). The plasmon is given for light polarised across c, where the crystal conducts best. That polarisation's ε₁ first rises through zero at 0.28 eV, but with an ε₂ of 58 that is too damped to count as a plasmon. The lowest zero that is sharp, or has little loss, is the plasmon at 12.30 eV.", "For light polarised across c, the ε₂ of the transitions between bands is already over 1 at 0.3 eV, the lowest energy that is looked at, so no onset is given. A clear window, in which it stays under 1 just above the plasmon, is looked for only where the plasmon lies under 5 eV.", "At 633 nm, by axis, ε is 11 + 18i across c and −4.5 + 16i along c. Depending on the polarisation, it reflects 47% across c and 57% along c, a contrast of 10 points.", "The absorption of a small sphere of it in water has no strong, clear peak between 0.5 and 5 eV, but rises to 83 μm² per μm³ by 5 eV. The sphere's plasmon needs ε₁ near −3.5 and a small ε₂.", "From 1.42 eV to 2.08 eV, ε₁ is negative for one polarisation and positive for another, and that is the widest of several such stretches. But to count as hyperbolic it has to be larger in size than ε₂ in both, and no such range is 0.05 eV wide. Within that stretch it comes nearest at 1.92 eV, where ε is 10 + 19i across c and −5.3 + 19i along c."]}, "run_times": {"this_property": ["r²SCAN single point with independent-particle optics (10 atoms, 7×7×7 k-mesh, 148 bands, k·p interpolation between the k-points): 1.9 min on 4 vCPUs (AMD EPYC)."]}}